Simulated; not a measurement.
{"formula": "CaTe3O8", "space_group": "C2/c", "property": "point defect", "of": {"defect": "O vacancy", "site": ["O", "8f", 0.0989, 0.2415, 0.118]}, "method": {"name": "DD-RSH-CAM supercell at one k-point, with the atoms held where r²SCAN left them after a search in PBEsol, and corrected for its size", "program": "VASP 6.6.1, with our DFT code for the band gap and the permittivities, and pydefect 0.10.1 for the correction", "known_error": "Seven anion vacancies' levels were 0.2 eV from measured ones on average."}, "notes": ["In our tests on nine oxides of Zn, Cd or main-group metals, DD-RSH-CAM's gap was always wider than the measured one, by 0.7 eV on average. So this gap may be too wide, and levels may lie nearer one edge or both than is given.", "The remaining notes are on the crystal's structure and ground state.", "The gap in r²SCAN is typically 20 to 30% too narrow, by our tests."], "caution": "Some of these results are doubtful; see the notes after them.", "values": {"host_band_gap_eV": 4.66, "stable_charges": null, "transition_levels": [{"charges": "+2/0", "above_valence_band_eV": 1.87, "below_conduction_band_eV": 2.79}, {"charges": "0/-2", "above_valence_band_eV": null, "below_conduction_band_eV": null}]}, "structure": {"cell": {"a": 12.58, "b": 5.693, "c": 10.031, "beta": 115.74}, "sites": [["Ca", "4e", 0, 0.4382, 0.25], ["Te", "4a", 0, 0, 0], ["Te", "8f", 0.2161, 0.0881, 0.858], ["O", "8f", 0.0804, 0.2181, 0.6619], ["O", "8f", 0.0989, 0.2415, 0.118], ["O", "8f", 0.1047, 0.0917, 0.4078], ["O", "8f", 0.1842, 0.3954, 0.9104]], "relaxed_in": "r²SCAN", "starting_structure": "a measured one from the Crystallography Open Database"}, "ground_state": {"method": "r²SCAN", "program": "our DFT code", "energy_above_hull_meV_per_atom": 0, "magnetic_order": "none"}, "notes_on_the_results": {"notes": ["From another starting structure this defect rearranged the whole cell, so a lower form exists, its energies are upper limits, and its levels may be wrong.", "Charges from +2 to −2 were calculated, in a supercell of 72 atoms whose images lie 10.0 Å apart. There, at one mean-value k-point, away from Γ, VASP relaxed eleven defect structures with PBEsol, and then, with r²SCAN, the best at each charge that the defect held. A relaxation stops, often at its first step in the second functional, once it is predicted to gain under 4 meV more in the first or 8 meV in the second, and that gain is counted. One that runs out of steps may have up to 50 meV left. The size correction (after Kumagai and Oba) uses a static permittivity of 12 to 32 by axis. Of three sites it is on the one that is lowest at a charge of 0, by 0.68 and 1.14 eV in PBEsol. Its other charges were started only there, and on another site its levels may differ. Of the four sites that O has, only three were calculated.", "VASP then ran DD-RSH-CAM on five of the defect's structures and on the perfect cell, with the atoms held. Those are the states that were stable in r²SCAN or might become so, and the hybrid hasn't tested any other charge. The valence-band top is the perfect cell's highest level, moved by r²SCAN's step from its k-point to the true top, and the gap of 4.7 eV is DD-RSH-CAM's by our DFT code. These values leave out spin–orbit coupling, which narrows the ground state's gap by 0.04 eV. DD-RSH-CAM's share of exact exchange falls from 100% at short range to 22% at long range, which is the inverse of the crystal's electronic permittivity, and is half way between at 0.3 Å.", "The study in r²SCAN has these doubts. At a charge of −2, but for the move of the conduction-band bottom to HSE06's, electrons are bound hardly more deeply than in the perfect crystal, if at all, and may lie on the host. So that charge isn't counted. Whether a charge more negative than 0 is stable isn't known, since that turns on an energy that this method can't give. The hybrid ran only on its structures, so a level beside a charge of −2 isn't settled here either.", "As the Fermi level rises through the gap, the defect's charge seems to go from +2 to 0, then −2. (+2/0) lies 1.87 eV above the valence-band top and 2.79 eV below the conduction-band bottom. It takes more than one electron at once (negative U), and there the charge +1 lies 0.17 eV higher. (0/−2) isn't settled, and came out 3.46 eV above the valence-band top and 1.21 eV below the conduction-band bottom. It takes more than one electron at once (negative U), and there the charge −1 lies 0.77 eV higher.", "Counting from the valence-band top, the study from r²SCAN's energies, in HSE06's gap of 3.7 eV, has (+2/0) at 1.28 eV; (0/−2) at 2.79 eV. That puts (+2/0) 2.42 eV and (0/−2) 0.90 eV below HSE06's conduction-band bottom. Not all of that study's levels are settled.", "At a charge of 0, its nearest Te (at first 1.89 Å away) moves about 0.15 Å inwards. At a charge of −2, its nearest Te (at first 1.89 Å away) moves about 0.1 Å inwards, and one O and one Te have formed a bond of 2.34 Å. At a charge of +2, its nearest Te (at first 1.89 Å away) moves about 0.25 Å outwards.", "At a charge of 0, DD-RSH-CAM leaves a force of 1.3 eV/Å, net of any in the perfect cell, on an atom, so that state might gain up to some tenths of an eV by relaxing.", "The remark that a lower form exists rests on a run at a charge of −4, beyond the charges that were calculated here. So a further charge may be stable, but that doesn't show a lower form at any of these.", "The remaining notes are on the crystal's structure and ground state.", "An estimate puts this formula's other structure higher. It rests on a stored DFT result in our DFT code's r²SCAN+rVV10, shifted by a fit to the scale of our DFT code's r²SCAN. Only the shift depends on a structure that a learned potential relaxed."]}, "run_times": {"this_property": ["Our DFT code, r²SCAN DFPT permittivity and Born charges with their ground state (24 atoms, 30 k-points, further k-points of its own for the field's response): 4 s on one H100 GPU.", "Our DFT code, RPA@r²SCAN dielectric matrix at one q-point with its ground state (24 atoms, 3 k-points, 1,350 empty bands, 150 eV screening cutoff): 39 s on 16 vCPUs (AMD EPYC).", "Our DFT code, DD-RSH-CAM single point (24 atoms, 30 k-points): 1.8 min on 16 vCPUs (AMD EPYC).", "Our DFT code, DD-RSH-CAM's screened stand-in single point with band energies (24 atoms, 30 k-points, bands at 7 k-points): 3.3 min on 16 vCPUs (AMD EPYC).", "Our DFT code, r²SCAN single point (24 atoms, 30 k-points): 16 s on 4 vCPUs (Intel Xeon).", "Our DFT code, HSE06 single point with band energies (24 atoms, 30 k-points, bands at 7 k-points): 4.0 min on 16 vCPUs (AMD EPYC).", "Our DFT code, r²SCAN single point with band energies (24 atoms, 60 k-points, bands at 4 k-points): 22 s on 4 vCPUs (AMD EPYC).", "Our DFT code, r²SCAN DFPT Γ-point phonons, permittivity and Born charges with their ground state (24 atoms, 30 k-points, further k-points of its own for the field's response): 2.4 min on 4 vCPUs (Intel Xeon 6975P-C).", "pydefect, finite-size charge corrections, 16 runs: 2 to 4 s each on 4 vCPUs, summing to 40 s.", "Its runs, timed or not, include those on the perfect crystal, and the semilocal search for the defect's structures."]}}